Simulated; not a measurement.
{"formula": "CaPt4Au", "space_group": "F-43m", "property": "Bader charges", "method": {"name": "r²SCAN, with Bader's analysis of the density", "program": "our DFT code", "known_error": "In our tests on over 100 crystals, our DFT code's and VASP's mean charges of an element differed by 0.01 e in the median, and by about 0.3 e at most, in perchlorates, where our DFT code's match a calculation with all the electrons."}, "notes": ["A Bader charge is not an oxidation state: in a salt it's usually smaller, and in an alloy it also counts how the atoms share the space.", "Our own script averages the atoms' charges, and gives any maximum of the density on a bond between two like atoms of a non-metal or metalloid to those atoms.", "Electrons between the atoms, as in an electride, count as an atom's unless the density has a maximum there.", "The values leave out spin–orbit coupling."], "caution": "The crystal's structure or ground state is in some doubt; see the notes after the results.", "values": {"mean_charges_e": {"Ca": 1.46, "Pt": -0.34, "Au": -0.08}, "mean_basin_volumes_Å3": {"Ca": 11.9, "Pt": 18.5, "Au": 20.6}}, "structure": {"cell": {"a": 7.528}, "sites": [["Ca", "4a", 0, 0, 0], ["Pt", "16e", 0.6247, 0.6247, 0.6247], ["Au", "4c", 0.25, 0.25, 0.25]], "relaxed_in": "r²SCAN", "starting_structure": "a calculated one from the Alexandria database"}, "ground_state": {"method": "r²SCAN", "program": "our DFT code", "energy_above_hull_meV_per_atom": 41, "magnetic_order": "none"}, "notes_on_the_results": {"notes": ["The remaining notes are on the crystal's structure and ground state.", "Spin–orbit coupling takes the ground state's density of states at the Fermi level from 0.94 to 0.74 per eV per atom. So large a change may come from a sharp peak, and is then unreliable."]}, "run_times": {"this_property": ["Our DFT code, r²SCAN single point with Bader charges (6 atoms, 1,024 k-points): 23 s on 4 vCPUs (AMD EPYC)."]}}